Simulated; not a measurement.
{"title": "Al(CH₃)₃(g) + NH₂* → NH(Al(CH₃)₂)* + CH₄(g), at a surface In atom on otherwise H-covered InN(0001)", "sort": "exchange with a surface group", "process": "epitaxy on InN from the vapour, or its doping, pretreatment or contamination", "equation": "Al(CH₃)₃(g) + NH₂* → NH(Al(CH₃)₂)* + CH₄(g)", "surface": "H-covered InN(0001): the face that ends in In. Three top atoms in four bear H, except at the reacting site. The site is two neighbouring top atoms (In and In), of which the first bears NH₂ and the second H. The step takes place at the first of those two atoms. In the equation, * marks a group on the surface.", "molecules": ["trimethylaluminium"], "series": [{"series": "exchange with a surface group, as the crystal changes (reaction: Al(CH₃)₃(g) + NH₂* → NH(Al(CH₃)₂)* + CH₄(g); face: (0001); cover of the other sites: H; other atom's group: H)", "what_changes": "the crystal", "here": "InN, at a surface In atom, with one top atom in four uncovered"}, {"series": "exchange with a surface group, as the reaction changes (crystal: InN; face: (0001); cover of the other sites: H; other atom's group: H; at a surface In atom, with one top atom in four uncovered)", "what_changes": "the reaction", "here": "Al(CH₃)₃(g) + NH₂* → NH(Al(CH₃)₂)* + CH₄(g)"}], "method": {"slab": "The slab has 8 atomic layers, and was built at the bulk's r²SCAN+rVV10 lattice constants. Its lowest two layers are held, as is the underside's ending of H on three dangling bonds in four and BF₃ on the fourth. The top's reconstruction and cover were chosen, and weren't tested against others. For this record DFT relaxed all but the 45 held atoms of the slab's 128 (In₄₈B₃N₄₉H₁₉F₉), in a periodic cell of 12.25 by 12.25 Å at 120° (1.30 nm²) that is 30 Å high.", "dft": "Plane-wave PAW DFT in our DFT code, with a cutoff of 570 eV (around which the plane waves fade out), a 2×2 mesh of k-points shifted from Γ by 0.5 and 0.5 of a step, Gaussian smearing of 0.02 eV and a dipole correction. Each gas is one molecule in a box, at the same cutoff. Structures were converged on r²SCAN+rVV10's own forces, to 0.03 eV/Å unless a doubt says otherwise, by our optimiser, in which a learned potential only chooses the next point. Each energy is then a single point with a search for lower electronic states, magnetic ones included. The values in HSE06-D3(BJ), rev-vdW-DF2 and RPBE are such single points on r²SCAN+rVV10's structures, and not those methods' own minima or saddles. RPBE has no dispersion term, so can put a state that dispersion binds, as it does a large adsorbed molecule, far too high.", "search": "Paths were searched with the potential PET-MAD (PET-MAD-S 1.6, learned from r²SCAN without spin), with D3(BJ) added. From 2 choices of reacting atoms it relaxed 118 poses with the bonds half made, tried to climb from 11 of them to saddles, and drove the bonds from 10 other starts, and found 19 paths, repeats included. 3 of the lowest paths were then tried in DFT. The record gives one that runs downhill from the gas if there is one, and otherwise the lowest, preferring those without side reactions. Each saddle has a negative curvature in DFT, and was followed down on both sides. A lower path, or another reaction altogether, may exist. Any barrier between the gas and the path's start wasn't searched for in DFT.", "zero_point_terms": "They are harmonic, from the vibrations of 18 atoms at and around the reacting bonds, with all the others held. Each is for r²SCAN+rVV10's own states, and needn't suit a method whose value is between others.", "warnings": "The optimiser's points go through the program's interface for dynamics, which can warn of a trajectory's energy whenever the search jumps to an unrelated structure. A real change of electronic state at a given structure shows against its single point, and is then listed as a doubt."}, "known_errors": ["This sort of step hasn't been checked against measurements. Where 17 of our saddles' energies from the gas were set against experiments, mostly for small molecules on silicon and metals, r²SCAN+rVV10 was off by 0.38 eV on average (70% of their mean size), and too low in 16. On the same structures the error was 0.30 eV (55%) in rev-vdW-DF2, 0.28 eV (51%) in RPBE.", "In 94 random steps of this kind, a second search with two to four times the tries found a path more than 0.1 eV lower, or one with no barrier, in 6, where barriers averaged 1.0 eV. Six slower ones hadn't ended, and neither search can find a mechanism that wasn't among its routes.", "On our structures, mostly of non-metals, VASP's single points repeated 133 of r²SCAN+rVV10's barriers to 0.008 eV on average (1% of their mean size), and 159 reaction energies to 0.012 eV (1%). A finer k-mesh moved such values by under 0.01 eV on average (under 1%), and by 0.17 eV at most.", "Energies are electronic ones, extrapolated to no smearing, with no zero-point, thermal or entropy terms and no spin–orbit coupling. They hold for this slab and coverage, and the slab's size wasn't varied for this case."], "doubts": ["Some of these results are doubtful; see the notes after them."], "reacting_bonds": {"site_and_mechanism": "the two bonds swap partners", "bonds_to_form": ["Al129–N126", "C130–H128"], "bonds_to_break": ["Al129–C130", "N126–H128"]}, "outcome": "One saddle was found on the path.", "values": [{"quantity": "barrier, with further reactions", "definition": "The energy of the saddle less that of the path's start. It isn't that of the equation as written, since other bonds have changed too (in the path's start, In10–C134 formed, and Al129–C134 parted).", "eV": {"r²SCAN+rVV10": 1.73, "HSE06-D3(BJ)": 1.84, "rev-vdW-DF2": 1.69, "RPBE": 1.72}, "agreement": "The slab's 3 methods with dispersion span 0.15 eV, or 9% of r²SCAN+rVV10's value.", "zero_point_term_to_add_eV": {"r²SCAN+rVV10": -0.16}}, {"quantity": "saddle's energy from the gas", "definition": "The energy of the saddle less that of the reactants apart. It's negative where the saddle lies below the gas's level.", "eV": {"r²SCAN+rVV10": -0.25, "HSE06-D3(BJ)": -0.31, "rev-vdW-DF2": -0.04, "RPBE": 0.79}, "agreement": "The slab's 3 methods with dispersion agree on the sign, and span 0.27 eV, or 108% of r²SCAN+rVV10's value. RPBE, without dispersion, has the opposite sign to r²SCAN+rVV10.", "zero_point_term_to_add_eV": {"r²SCAN+rVV10": -0.06}}, {"quantity": "reverse barrier", "definition": "The energy of the saddle less that of the path's end.", "eV": {"r²SCAN+rVV10": 1.17, "HSE06-D3(BJ)": 1.19, "rev-vdW-DF2": 1.16, "RPBE": 1.28}, "agreement": "The slab's 3 methods with dispersion span 0.03 eV, or 3% of r²SCAN+rVV10's value.", "zero_point_term_to_add_eV": {"r²SCAN+rVV10": -0.08}}, {"quantity": "reaction energy", "definition": "The energy of the products apart less that of the reactants apart. It's negative where the step releases energy. The surface after was relaxed from this path's end, and may not be in its lowest form.", "eV": {"r²SCAN+rVV10": -1.3, "HSE06-D3(BJ)": -1.38, "rev-vdW-DF2": -1.11, "RPBE": -0.59}, "agreement": "The slab's 3 methods with dispersion agree on the sign, and span 0.27 eV, or 21% of r²SCAN+rVV10's value. RPBE, without dispersion, has the same sign as r²SCAN+rVV10.", "zero_point_term_to_add_eV": {"r²SCAN+rVV10": -0.01}}, {"quantity": "reaction energy to the lowest product found", "definition": "The same equation's energy, to the lowest product of a separate search over sites and conformers, which a learned potential proposed and DFT relaxed. No path to that product was calculated. This case's series take this value. In it N126 is bonded to H128, Al129, In6 and In1; Al129 is bonded to H119, N126, C134 and C138.", "eV": {"r²SCAN+rVV10": -1.55, "HSE06-D3(BJ)": -1.63, "rev-vdW-DF2": -1.44, "RPBE": -1.02}, "agreement": "The slab's 3 methods with dispersion agree on the sign, and span 0.19 eV, or 12% of r²SCAN+rVV10's value. RPBE, without dispersion, has the same sign as r²SCAN+rVV10."}, {"quantity": "reaction energy before anything leaves", "definition": "The energy of the path's end less that of the reactants apart.", "eV": {"r²SCAN+rVV10": -1.42, "HSE06-D3(BJ)": -1.51, "rev-vdW-DF2": -1.2, "RPBE": -0.49}, "agreement": "The slab's 3 methods with dispersion agree on the sign, and span 0.31 eV, or 22% of r²SCAN+rVV10's value. RPBE, without dispersion, has the same sign as r²SCAN+rVV10.", "zero_point_term_to_add_eV": {"r²SCAN+rVV10": 0.02}}, {"quantity": "desorption energy of what leaves", "definition": "The energy of the products apart less that of the path's end. It includes the surface's relaxation afterwards, and no barrier to it was searched for.", "eV": {"r²SCAN+rVV10": 0.11, "HSE06-D3(BJ)": 0.13, "rev-vdW-DF2": 0.09, "RPBE": -0.09}, "agreement": "The slab's 3 methods with dispersion agree on the sign, and span 0.04 eV, or 36% of r²SCAN+rVV10's value. RPBE, without dispersion, has the opposite sign to r²SCAN+rVV10.", "zero_point_term_to_add_eV": {"r²SCAN+rVV10": -0.04}}], "rate_constants": {"about": "log₁₀ of rates in s⁻¹ over one saddle at one site, by harmonic transition-state theory. Each takes its method's energies, and r²SCAN+rVV10's quantum vibrations of the atoms that the zero-point terms cover, with those under 50 cm⁻¹ raised to that. The spread is that of the methods with dispersion. It isn't the whole error, since tunnelling, other paths, anharmonic motion and the other atoms' entropy are left out. None is given where a barrier is too low for the theory, or from a molecule that the method binds by under 3kT. They haven't been checked against measurements, and aren't rates of growth or etching.", "tables": [{"of": "From the gas over the saddle. It's for a free site and an ideal gas at 1 Torr, and holds while adsorbed molecules mostly desorb again. None is given where they would mostly fill the site.", "rates": [{"celsius": 400, "log10_per_second": {"r²SCAN+rVV10": null, "HSE06-D3(BJ)": null, "rev-vdW-DF2": 0.7, "RPBE": -5.5}}, {"celsius": 550, "log10_per_second": {"r²SCAN+rVV10": 1.9, "HSE06-D3(BJ)": 2.3, "rev-vdW-DF2": 0.6, "RPBE": -4.4}, "spread_in_decades": 1.7}, {"celsius": 700, "log10_per_second": {"r²SCAN+rVV10": 1.7, "HSE06-D3(BJ)": 2.1, "rev-vdW-DF2": 0.6, "RPBE": -3.6}, "spread_in_decades": 1.5}]}]}, "states": {"about": "All of these are r²SCAN+rVV10's, unless a key names another method. An atom's number is its place in the cell, and a bonded neighbour is any atom within about 1.3 times the sum of the covalent radii, which at a saddle can be a mere contact. Energies count from the surface before the step, with any arriving gas far away. An imaginary wavenumber is from DFT's curvature along a direction that the optimiser's model gave, so its size is a lower limit. Stiff vibrations are the harmonic ones above 1300 cm⁻¹, of the atoms around the reacting bonds alone. A slab's gap and edges are those of the whole thin slab at its k-points, surface states and underside included, so they aren't the material's own. Those points omit Γ, so they can overstate even the slab's gap, and serve only to compare states. Where a molecule has no bound empty level, its LUMO is a state of its box. The dipole is the whole cell's, and is positive where its positive end is on top.", "in_order": [{"state": "the surface before the step", "is": "a minimum", "lengths_Å": {"N126–H128": 1.02}, "stiff_vibrations_per_cm": [1536, 3425, 3518], "bonded_neighbours_Å": {"N126": "H128 1.02, H127 1.02, In6 2.28, In1 2.28", "H128": "N126 1.02"}, "bader_charges_e": {"N126": -1.27, "H128": 0.39}, "gap_eV": {"r²SCAN+rVV10": 1.36, "HSE06-D3(BJ)": 1.98}, "band_edges_from_the_vacuum_eV": {"r²SCAN+rVV10": {"highest_filled": -6.23, "lowest_empty": -4.87}, "HSE06-D3(BJ)": {"highest_filled": -6.67, "lowest_empty": -4.68}}, "dipole_e_Å": 1.06}, {"state": "the arriving gas", "is": "a molecule of AlC₃H₉", "lengths_Å": {"Al129–C130": 1.95}, "bonded_neighbours_Å": {"Al129": "C134 1.95, C130 1.95, C138 1.95", "C130": "H132 1.09, H133 1.09, H131 1.10, Al129 1.95"}, "bader_charges_e": {"Al129": 2.35, "C130": -0.75}, "homo_lumo_gap_eV": {"r²SCAN+rVV10": 5.76, "HSE06-D3(BJ)": 6.41}}, {"state": "the path's start", "is": "a minimum", "energy_eV": -1.98, "lengths_Å": {"Al129–N126": 1.94, "C130–H128": 3.07, "Al129–C130": 1.95, "N126–H128": 1.02}, "bonded_neighbours_Å": {"N126": "H127 1.02, H128 1.02, Al129 1.94, In6 2.25", "H128": "N126 1.02", "Al129": "N126 1.94, C130 1.95, C138 1.95, C134 2.36", "C130": "H132 1.09, H131 1.09, H133 1.10, Al129 1.95"}, "bader_charges_e": {"N126": -1.46, "H128": 0.38, "Al129": 2.4, "C130": -0.75, "sum over the atoms from the gas": 0.33}, "gap_eV": {"r²SCAN+rVV10": 1.39, "HSE06-D3(BJ)": 2.01}, "dipole_e_Å": 1.1, "other_bonds_since_the_reactants": "In10–C134 formed, and In1–N126 and Al129–C134 parted"}, {"state": "the saddle", "is": "a saddle", "energy_eV": -0.25, "lengths_Å": {"Al129–N126": 1.88, "C130–H128": 1.41, "Al129–C130": 2.17, "N126–H128": 1.38}, "angles_deg": {"C130–Al129–N126": 85, "H128–N126–Al129": 64, "Al129–C130–H128": 55, "N126–H128–C130": 157}, "imaginary_wavenumber_per_cm": 1387, "bonded_neighbours_Å": {"N126": "H127 1.02, Al129 1.88, In6 2.11", "H128": "Al129 1.77", "Al129": "H128 1.77, N126 1.88, C138 1.95, C134 2.02, C130 2.17", "C130": "H132 1.09, H133 1.09, H131 1.10, Al129 2.17"}, "bader_charges_e": {"N126": -1.58, "H128": 0.33, "Al129": 2.42, "C130": -0.58}, "gap_eV": {"r²SCAN+rVV10": 1.1, "HSE06-D3(BJ)": 1.77}, "dipole_e_Å": 1.08, "other_bonds_since_the_reactants": "In10–C134 formed, and In1–N126 parted"}, {"state": "the path's end", "is": "a minimum", "energy_eV": -1.42, "lengths_Å": {"Al129–N126": 1.8, "C130–H128": 1.09, "Al129–C130": 3.58, "N126–H128": 2.88}, "bonded_neighbours_Å": {"N126": "H127 1.01, Al129 1.80, In6 2.06", "H128": "C130 1.09", "Al129": "N126 1.80, C138 1.95, C134 2.01, H121 1.97", "C130": "H133 1.09, H132 1.09, H131 1.09, H128 1.09"}, "bader_charges_e": {"N126": -1.69, "H128": 0.01, "Al129": 2.4, "C130": 0.0}, "gap_eV": {"r²SCAN+rVV10": 0.84, "HSE06-D3(BJ)": 1.55}, "dipole_e_Å": 0.87, "other_bonds_since_the_reactants": "In10–C134 and H121–Al129 formed, and In1–N126 parted"}, {"state": "the surface after the step", "is": "a minimum", "lengths_Å": {"Al129–N126": 1.8}, "bonded_neighbours_Å": {"N126": "H127 1.01, Al129 1.80, In6 2.06", "Al129": "N126 1.80, C138 1.95, C134 2.01, H121 1.96"}, "bader_charges_e": {"N126": -1.69, "Al129": 2.4}, "gap_eV": {"r²SCAN+rVV10": 0.83, "HSE06-D3(BJ)": 1.54}, "band_edges_from_the_vacuum_eV": {"r²SCAN+rVV10": {"highest_filled": -6.0, "lowest_empty": -5.17}, "HSE06-D3(BJ)": {"highest_filled": -6.56, "lowest_empty": -5.01}}, "dipole_e_Å": 0.84, "other_bonds_since_the_reactants": "In10–C134 and H121–Al129 formed, and In1–N126 parted"}, {"state": "the leaving gas", "is": "a molecule of CH₄", "lengths_Å": {"C130–H128": 1.09}, "bonded_neighbours_Å": {"H128": "C130 1.09", "C130": "H128 1.09, H131 1.09, H133 1.09, H132 1.09"}, "bader_charges_e": {"H128": 0.0, "C130": 0.02}, "homo_lumo_gap_eV": {"r²SCAN+rVV10": 9.73, "HSE06-D3(BJ)": 10.18}}]}, "structures": {"about": "Positions in Å of the reacting groups and the atoms that hold them, with the vacuum along +z. The slab is periodic in its plane, so two bonded atoms may be printed a cell apart. The minima and saddles are r²SCAN+rVV10's.", "the path's start": "In6 4.08 3.58 17.22; In10 4.08 7.09 17.31; H121 7.15 5.26 19.09; N126 4.06 3.36 19.45; H127 4.86 2.74 19.61; H128 3.23 2.79 19.60; Al129 4.10 4.68 20.88; C130 2.42 4.72 21.85; H131 2.29 5.66 22.40; H132 1.53 4.59 21.22; H133 2.39 3.92 22.60; C134 4.08 6.58 19.48; H135 4.06 7.42 20.18; H136 5.03 6.03 19.51; H137 3.14 6.01 19.51; C138 5.82 4.67 21.80; H139 6.66 4.35 21.17; H140 6.08 5.65 22.19; H141 5.78 3.99 22.65", "the saddle": "In6 4.09 3.55 17.32; In10 4.07 7.10 17.09; H121 7.17 5.30 19.11; N126 4.30 3.49 19.42; H127 4.82 2.64 19.65; H128 3.31 3.65 20.37; Al129 4.55 4.87 20.67; C130 2.66 4.21 21.49; H131 3.04 4.58 22.45; H132 1.85 4.85 21.17; H133 2.25 3.23 21.73; C134 4.14 6.57 19.67; H135 3.88 7.50 20.17; H136 5.10 6.66 19.15; H137 3.28 6.20 19.09; C138 5.95 4.85 22.02; H139 6.87 5.33 21.68; H140 5.64 5.36 22.94; H141 6.22 3.82 22.30", "the path's end": "In6 4.09 3.54 17.34; In10 4.07 7.11 17.03; H121 6.99 5.31 19.10; N126 4.58 3.60 19.34; H127 4.73 2.67 19.72; H128 2.64 4.46 21.28; Al129 5.38 4.97 20.18; C130 2.37 5.12 22.10; H131 3.27 5.48 22.61; H132 1.81 5.98 21.71; H133 1.75 4.58 22.81; C134 4.44 6.68 19.66; H135 4.07 7.32 20.47; H136 5.12 7.33 19.09; H137 3.53 6.34 19.13; C138 6.29 4.80 21.89; H139 7.36 4.99 21.82; H140 5.89 5.50 22.64; H141 6.17 3.79 22.30"}, "notes_on_the_results": {"doubts": ["As relaxed, the surface differs from the surface as it was built and described: it has gained 1 In–N bond.", "By the path's start, In10–C134 formed, and Al129–C134 parted too. The equation doesn't show that, and the energies include it."]}, "run_times": ["relaxations with the learned potential PET-MAD and D3(BJ) (128 atoms): 89 s on 8 vCPUs (Intel Xeon).", "search for the step's paths with the learned potential PET-MAD and D3(BJ) (141 atoms): 4,133 s on 16 vCPUs (AMD EPYC).", "r²SCAN+rVV10 relaxation in our DFT code, with the learned potential PET-MAD choosing the steps, 6 runs (128 to 141 atoms): 77 to 238 s each on 16 vCPUs (AMD EPYC).", "r²SCAN+rVV10 single point in our DFT code, with a search for lower electronic states, 9 runs (128 to 141 atoms): 178 to 385 s each on 16 vCPUs (AMD EPYC, Intel Xeon).", "r²SCAN+rVV10 relaxation of a molecule in our DFT code, with the learned potential PET-MAD choosing the steps, 2 runs (5 to 13 atoms): 22 to 46 s each on 8 vCPUs (AMD EPYC, Intel Xeon).", "r²SCAN+rVV10 single point of a molecule in our DFT code, with a search for lower electronic states, 2 runs (5 to 13 atoms): 32 to 44 s each on 8 vCPUs (AMD EPYC, Intel Xeon).", "r²SCAN+rVV10 search for saddles and their ends in our DFT code, with the learned potential PET-MAD choosing the steps (141 atoms): 6,193 s on 16 vCPUs (Intel Xeon).", "search for the lowest product with the learned potential PET-MAD and D3(BJ) (141 atoms): 495 s on 16 vCPUs (AMD EPYC).", "rev-vdW-DF2 single point in our DFT code, with a search for lower electronic states, 2 runs (128 to 136 atoms): 114 to 313 s each on 16 vCPUs (AMD EPYC, Intel Xeon).", "RPBE single point in our DFT code, with a search for lower electronic states, 2 runs (128 to 136 atoms): 132 to 184 s each on 16 vCPUs (AMD EPYC, Intel Xeon).", "HSE06-D3(BJ) single point in our DFT code, with a search for lower electronic states (136 atoms): 36 s on one H100.", "ωB97M-V single point in our DFT code, with a search for lower electronic states (136 atoms): 93 s on one H100.", "rev-vdW-DF2 single point of a molecule in our DFT code, with a search for lower electronic states, 2 runs (5 to 13 atoms): 14 to 31 s each on 8 vCPUs (AMD EPYC).", "RPBE single point of a molecule in our DFT code, with a search for lower electronic states, 2 runs (5 to 13 atoms): 10 to 19 s each on 8 vCPUs (AMD EPYC, Intel Xeon).", "HSE06-D3(BJ) single point of a molecule in our DFT code, with a search for lower electronic states, 2 runs (5 to 13 atoms): 15 to 40 s each on 8 vCPUs (AMD EPYC).", "HSE06-D3(BJ) single point in our DFT code, with a search for lower electronic states (128 atoms): 29 s on one H200.", "rev-vdW-DF2 single points on 4 structures in our DFT code, with a search for lower electronic states (141 atoms): 2,677 s on 16 vCPUs (Intel Xeon).", "RPBE single points on 4 structures in our DFT code, with a search for lower electronic states (141 atoms): 1,832 s on 16 vCPUs (AMD EPYC).", "HSE06-D3(BJ) single points on 4 structures in our DFT code, with a search for lower electronic states (141 atoms): 133 s on one H100.", "r²SCAN+rVV10 force constants by finite differences in our DFT code, 5 runs (128 to 141 atoms): 587 to 4,147 s each on 16 vCPUs (AMD EPYC, Intel Xeon).", "r²SCAN+rVV10 force constants by finite differences in our DFT code, 2 runs (5 to 13 atoms): 71 to 387 s each on 8 vCPUs (AMD EPYC)."]}